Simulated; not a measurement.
{"formula": "Sc4Ni2IrCu", "space_group": "R-3m", "property": "surface energy and work function", "of": {"face": "(0 0 0 1)", "terminations": ["Cu, with Sc at 0.94 Å beneath it as cut", "Sc, with Ni at 0.94 Å beneath it as cut"]}, "method": {"name": "r²SCAN on a slab", "program": "dft", "known_error": "In our r²SCAN tests, work functions were 0.2 eV too low on average and up to 0.7 (37 faces of 16 crystals), and five elements' mean surface energies within 21% of measurement; compounds' are untested."}, "notes": ["The slab has no spin, so any moment that Ni would take up at the face is left out.", "The surface stress is rough: in our test on one face of a metal, it went from 0.8 to 1.9 N/m with the mesh and the thickness.", "The cut breaks 22.8 Sc–Cu (2.77 to 2.78 Å), 17.1 Ni–Cu (3.21 Å), 17.1 Sc–Sc (3.21 Å) and 11.4 Sc–Ni (2.83 Å) bonds per nm², for the two new faces together.", "The slab's two sides differ, so its energy and stress are their means, and any pair of numbers is in the order of the terminations.", "The slab is bare and stoichiometric. A learned potential (PET-OMat) chose its cut and starting positions, from which r²SCAN relaxed it, with its middle held. A reconstruction may have been missed, and no other thickness was tried.", "The values leave out spin–orbit coupling."], "values": {"mean_surface_energy_J_per_m2": 1.52, "work_function_eV": [3.59, 2.65], "mean_tensile_surface_stress_averaged_over_directions_N_per_m": 1.4, "outer_atoms_move_out_from_slab_middle_A": [{"Cu": -0.33}, {"Sc": -0.08}]}, "structure": {"cell": {"a": 4.504, "c": 22.176}, "sites": [["Sc", "6c", 0, 0, 0.1241], ["Sc", "6c", 0, 0, 0.3747], ["Ni", "6c", 0, 0, 0.2516], ["Ir", "3a", 0, 0, 0], ["Cu", "3b", 0, 0, 0.5]], "relaxed_in": "r²SCAN", "starting_structure": "a calculated one from the Alexandria database", "slab": {"atoms": 16, "thickness_A": 14.8, "surface_cell": {"a": 4.5, "b": 4.5, "gamma": 120.0}}}, "ground_state": {"method": "r²SCAN", "program": "dft", "energy_above_hull_meV_per_atom": 2, "magnetic_order": "none"}, "notes_on_the_results": {"notes": ["Another cut of this face gives 1.49 J/m²."]}, "run_times": {"this_property": ["The learned potential PET-OMat, first guess at the structure, which DFT may not use (8 atoms): 8 s on 4 vCPUs (Intel Xeon).", "The learned potential PET-OMat, screening and relaxations of candidate slabs, 3 runs (at most 112 atoms): from 25 s (1 face) to 2.3 min (15 faces) on 16 vCPUs (Intel Xeon), summing to 3.3 min.", "r²SCAN relaxation in a fixed cell, 5 runs (cell with vacuum): from 9 s (16 atoms, 64 k-points, 5 steps) to 79 s (40 atoms, 25 k-points, 5 steps) on 16 vCPUs, summing to 3.7 min.", "r²SCAN single point, 6 runs: from 35 s (16 atoms, 756 k-points) to 2.1 min (48 atoms, 48 k-points, cell with vacuum) on 16 vCPUs, summing to 5.9 min.", "r²SCAN single point, 4 runs: from 60 s (16 atoms, 144 k-points, cell with vacuum) to 2.6 min (8 atoms, 1,428 k-points) on 4 vCPUs (Intel Xeon), summing to 7.7 min.", "Together these used 4.0 vCPU-hours.", "These runs were for 5 cuts of its faces together."]}}